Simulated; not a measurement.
{"formula": "Pt2CrSe6", "space_group": "C2/m", "property": "one free layer's structure and bands, and the energy to peel it off the crystal", "method": {"name": "r²SCAN+rVV10", "program": "dft", "known_error": "Layers with moments or a Hubbard U are all but untested against measurement, and in our tests of r²SCAN+rVV10 on others its exfoliation energies lay within the wide scatter of measurements for three crystals and 35% under the one measurement for a fourth, and of gapless layers only graphene has been compared, whose work function it put 0.3 eV too low."}, "notes": ["Energies are for each Å² that the layer has in the crystal.", "The layer's values leave out spin–orbit coupling.", "The free layer keeps the order of spins that it has within the crystal, and no other was tried.", "r²SCAN can give a metal moments that the real one lacks, so the layer's may be false, and so may the bands that it has with them.", "The shortest contact between the crystal's layers is Se–Se.", "The layer was relaxed with about 14 Å of vacuum between its images, keeping its symmetry, and wasn't tested for distortions or unstable vibrations. Its cell is converged to about 0.3% by its stress, with any steps made between relaxations in fixed cells.", "The space group and the ground state are the bulk crystal's, as are the sizes of the errors in the later notes, though their warnings about the method hold for the layer too.", "The remaining notes are on the crystal's structure and ground state.", "Without a U, r²SCAN+rVV10 can turn an insulating sulfide or selenide with moments into a metal, as r²SCAN did GaV₄S₈ in our tests, though most such metals had no gap in HSE06 either.", "r²SCAN+rVV10 can give a metal moments that are too large, or that the real one lacks, and can choose the wrong order."], "caution": "Some of these results are doubtful; see the notes after them.", "values": {"exfoliation_energy_meV_per_Å2": 23.7, "exfoliation_energy_meV_per_atom": 91, "exfoliation_energy_from_a_better_stacking_meV_per_Å2": 29.6, "layer_band_gap_eV": 0.0, "layer_states_at_fermi_level_per_eV_per_atom": 0.47, "layer_work_function_eV": 5.75, "layer_magnetic_order": "ferromagnetic", "layer_net_moment_μB_per_formula_unit": 2.66, "layer_thickness_between_outermost_nuclei_Å": 2.93, "layer_strain_when_freed_percent": -1.9, "layer_spacing_in_the_crystal_Å": 5.65, "shortest_contact_between_layers_Å": 3.45}, "structure": {"free_layer": {"layer_group_in_its_standard_setting": "c2/m11", "cell": {"a": 3.621, "b": 9.354, "gamma": 101.16}, "columns": ["element", "x", "y", "height_Å", "moment_within_its_sphere_μB"], "atoms": [["Pt", 0.6636, 0.3271, -0.024, 0.01], ["Pt", 0.3364, 0.6729, 0.024, 0.01], ["Cr", 0.0, 0.0, 0.0, 2.83], ["Se", 0.4465, 0.893, -1.463, -0.13], ["Se", 0.1116, 0.2232, -1.456, -0.06], ["Se", 0.7796, 0.5593, -1.35, 0.02], ["Se", 0.2204, 0.4407, 1.35, 0.02], ["Se", 0.8884, 0.7768, 1.456, -0.06], ["Se", 0.5535, 0.107, 1.463, -0.13]], "relaxed_in": "r²SCAN+rVV10"}, "bulk_crystal": {"cell": {"a": 11.425, "b": 3.69, "c": 10.235, "beta": 115.25}, "sites": [["Pt", "4i", 0.3367, 0, 0.67], ["Cr", "2a", 0, 0, 0], ["Se", "4i", 0.001, 0, 0.7544], ["Se", "4i", 0.3266, 0, 0.4205], ["Se", "4i", 0.3347, 0, 0.914]], "relaxed_in": "r²SCAN+rVV10", "starting_structure": "a calculated one from the Alexandria database"}}, "ground_state": {"method": "r²SCAN+rVV10", "program": "dft", "energy_above_hull_meV_per_atom": 39, "magnetic_order": "ferromagnetic"}, "notes_on_the_results": {"notes": ["By an estimate from runs of rigid layers, the crystal would gain 5.9 meV/Å² by sliding its layers to another stacking."]}, "run_times": {"this_property": ["r²SCAN+rVV10 single point, 10 runs (9 atoms, spin-polarised): from 24 s (90 k-points, cell with vacuum) to 83 s (1,080 k-points) on 16 vCPUs (AMD EPYC), summing to 12 min.", "r²SCAN+rVV10 relaxation in a fixed cell, 5 runs (9 atoms, 90 k-points, spin-polarised, cell with vacuum): from 31 s (4 steps) to 55 s (5 steps) on 16 vCPUs (AMD EPYC), summing to 3.3 min.", "r²SCAN+rVV10 single point, 2 runs (9 atoms, spin-polarised): 27 s (90 k-points, cell with vacuum) and 70 s (1,080 k-points) on 16 vCPUs (AMD EPYC).", "r²SCAN+rVV10 single point with band energies, 3 runs (9 atoms, 90 k-points, spin-polarised, cell with vacuum): from 34 s (bands at 30 k-points) to 43 s (bands at 114 k-points) on 16 vCPUs (AMD EPYC), summing to 1.9 min.", "Together these used 5.0 vCPU-hours."]}}